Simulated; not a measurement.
{"formula": "C14H9Cl3N2", "space_group": "P-1", "property": "orbital make-up of the electronic states", "method": {"name": "r²SCAN+rVV10, with Löwdin's projections of the states", "program": "our DFT code", "known_error": "In our tests on 61 crystals, our DFT code and VASP agreed within 0.05 eV on a centre and 1 point on a share nine times in ten, but another choice of orbitals often changes a share by 10 to 60% of itself, and typically moves a centre by 0.1 eV, or by 0.3 for an early metal's d and 0.7 for a metal's p."}, "notes": ["Our DFT code projects the states on free atoms' orbitals, made orthogonal by Löwdin's method, and our own script averages over energy, so counts and shares are approximate.", "A shell's centre is the mean energy of the middle 80% of its filled states, over all its element's atoms, and its marks are the means around their 10% and 90% points. Its count includes its share of the bonds, so a formally empty shell has one too.", "What a shell has below the lowest energy that is counted, as in the 2s bands of N, O and F, is left out, so its count can be short.", "Energies are from the valence-band top, and states are counted down to −12 eV. A shell may have gaps between its marks, so its centre is a mean and needn't be a level. Weight in a distant band can pull a mark far out, and the centre too.", "The shares of the highest filled and the lowest empty state are means over any states that are degenerate with them. Those within 0.3 eV can differ, since a flatter band nearby can outweigh that state.", "The rest of the states lies in shells that aren't named, such as most elements' outer s, or in no orbital, as between the atoms.", "The remaining notes are on the crystal's structure and ground state.", "In a crystal of molecules, the gap in r²SCAN+rVV10 was typically 35 to 45% narrower than by G₀W₀ in our tests."], "structure": {"cell": {"a": 6.38, "b": 7.896, "c": 13.692, "alpha": 105.86, "beta": 93.66, "gamma": 108.61}, "sites": [["C", "2i", 0.0472, 0.2083, 0.1061], ["C", "2i", 0.0551, 0.724, 0.0723], ["C", "2i", 0.168, 0.2996, 0.9628], ["C", "2i", 0.1701, 0.3727, 0.8253], ["C", "2i", 0.1751, 0.8163, 0.9287], ["C", "2i", 0.222, 0.2657, 0.0541], ["C", "2i", 0.2298, 0.7822, 0.0197], ["C", "2i", 0.2423, 0.6861, 0.2294], ["C", "2i", 0.2482, 0.9543, 0.3827], ["C", "2i", 0.3124, 0.8406, 0.6253], ["C", "2i", 0.3572, 0.8788, 0.3063], ["C", "2i", 0.3557, 0.1298, 0.4547], ["C", "2i", 0.424, 0.7702, 0.5497], ["C", "2i", 0.4235, 0.0163, 0.6973], ["H", "2i", 0.0776, 0.8744, 0.387], ["H", "2i", 0.1414, 0.7599, 0.6278], ["H", "2i", 0.1832, 0.5809, 0.2685], ["H", "2i", 0.3035, 0.8608, 0.8837], ["H", "2i", 0.2725, 0.1874, 0.5148], ["H", "2i", 0.3583, 0.6463, 0.1805], ["H", "2i", 0.3369, 0.0726, 0.7565], ["H", "2i", 0.3925, 0.287, 0.084], ["H", "2i", 0.3999, 0.7972, 0.047], ["N", "2i", 0.0491, 0.6749, 0.1617], ["N", "2i", 0.3061, 0.3597, 0.8961], ["Cl", "2i", 0.1104, 0.1659, 0.221], ["Cl", "2i", 0.2581, 0.4525, 0.7257], ["Cl", "2i", 0.2834, 0.5546, 0.4568]], "relaxed_in": "r²SCAN+rVV10", "starting_structure": "a measured one from the Crystallography Open Database"}, "values": {"filled_shells": {"C 2p": {"electrons_per_atom": 2.7, "centre_eV": -5.0, "lower_mark_eV": -9.5, "upper_mark_eV": -0.9}, "H 1s": {"electrons_per_atom": 0.7, "centre_eV": -5.87, "lower_mark_eV": -9.7, "upper_mark_eV": -3.3}, "N 2p": {"electrons_per_atom": 3.4, "centre_eV": -4.64, "lower_mark_eV": -9.8, "upper_mark_eV": -1.0}, "Cl 3p": {"electrons_per_atom": 5.0, "centre_eV": -3.48, "lower_mark_eV": -6.8, "upper_mark_eV": -1.7}}, "shares_within_0.3_eV_of_the_valence_band_top_percent": {"C 2p": 72, "Cl 3p": 18, "N 2p": 9, "the rest": 1}, "shares_within_0.3_eV_of_the_conduction_band_bottom_percent": {"C 2p": 82, "N 2p": 6, "Cl 3p": 3, "H 1s": 1, "the rest": 8}, "shares_of_the_highest_filled_state_percent": {"C 2p": 70, "Cl 3p": 23, "N 2p": 6, "the rest": 1}, "shares_of_the_lowest_empty_state_percent": {"C 2p": 79, "N 2p": 8, "Cl 3p": 4, "H 1s": 1, "the rest": 8}}, "ground_state": {"method": "r²SCAN+rVV10", "program": "our DFT code", "energy_above_hull_meV_per_atom": 308, "magnetic_order": "none"}, "notes_on_the_results": {"notes": ["The remaining notes are on the crystal's structure and ground state.", "Its volume ends 6% smaller than in the measured structure from which it began. The calculation leaves out thermal and zero-point expansion."]}, "run_times": {"this_property": ["Our DFT code, r²SCAN+rVV10 single point with density of states (56 atoms, 60 k-points, 400-point k-mesh for the density of states): 4.8 min on 16 vCPUs (AMD EPYC)."]}}